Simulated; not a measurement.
{"formula": "K2Cr4O13", "space_group": "Pc", "property": "band gap", "method": {"name": "HSE06, without phonons or spin–orbit coupling, but for the values that name the coupling", "program": "dft", "known_error": "We have no test on chromates, and in our tests on 35 oxides of other early transition metals with wide gaps, HSE06 lay 1.0 eV above the measured edge of absorption on average."}, "notes": ["The chromate ion also absorbs light below this gap, by an excitation within the ion, so the gap is no edge of absorption.", "Coordinates of k are in the reciprocal axes of the conventional cell."], "structure": {"cell": {"a": 8.648, "b": 7.507, "c": 9.29, "beta": 93.08}, "sites": [["K", "2a", 0, 0.0967, 0], ["K", "2a", 0.2545, 0.3991, 0.6345], ["Cr", "2a", 0.2888, 0.0671, 0.2767], ["Cr", "2a", 0.6168, 0.3927, 0.9928], ["Cr", "2a", 0.6351, 0.072, 0.232], ["Cr", "2a", 0.9438, 0.4296, 0.3686], ["O", "2a", 0.0912, 0.4401, 0.8872], ["O", "2a", 0.1481, 0.0683, 0.7414], ["O", "2a", 0.2729, 0.238, 0.1739], ["O", "2a", 0.2923, 0.1225, 0.4427], ["O", "2a", 0.467, 0.0479, 0.74], ["O", "2a", 0.4649, 0.3981, 0.8913], ["O", "2a", 0.5982, 0.4704, 0.6179], ["O", "2a", 0.6375, 0.2159, 0.3544], ["O", "2a", 0.6393, 0.1753, 0.0636], ["O", "2a", 0.7793, 0.0558, 0.7544], ["O", "2a", 0.7763, 0.4345, 0.8991], ["O", "2a", 0.9295, 0.3511, 0.208], ["O", "2a", 0.9626, 0.2727, 0.4841]], "relaxed_in": "r²SCAN", "starting_structure": "a measured one from the Crystallography Open Database"}, "values": {"band_gap_eV": 3.34, "gap_type": "direct", "valence_top_at": "zone-boundary point k = (0, 0.5, 0)", "conduction_bottom_at": "zone-boundary point k = (0, 0.5, 0)", "least_direct_gap_eV": 3.34, "band_gap_with_spin_orbit_eV": 3.34}, "ground_state": {"method": "r²SCAN", "program": "dft", "energy_above_hull_meV_per_atom": 22, "band_gap_eV": 2.17, "magnetic_order": "none"}, "notes_on_the_results": {"notes": ["The valence bands are as high at Γ, to within 0.01 eV.", "Spin–orbit coupling doesn't change the gap in r²SCAN on this structure, and so is taken not to change HSE06's."]}, "run_times": {"this_property": ["HSE06 single point with band energies (38 atoms, 3×3×3 k-mesh, bands at 8 k-points): 79 s on 32 vCPUs (AMD EPYC).", "r²SCAN+SOC single point with band energies (38 atoms, 3×3×3 k-mesh, with a search for the band edges over many further k-points): 3.8 min on 16 vCPUs (AMD EPYC).", "Together these used 1.7 vCPU-hours.", "Of these, the runs added for a study of the band edges with spin–orbit coupling (methods run: r²SCAN+SOC) used 61 vCPU-minutes.", "A calculation may also rest on runs that weren't added for it."]}}